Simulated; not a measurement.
{"title": "PH₃(g) → PH₂* + H*, at two bonded surface atoms (bare In and bare N) on InN(10-10)", "sort": "dissociative adsorption", "process": "epitaxy on InN from the vapour, or its doping, pretreatment or contamination", "equation": "PH₃(g) → PH₂* + H*", "surface": "InN(10-10): the unreconstructed m-plane. It is clean. The site is two bonded surface atoms (In and N), which are bare. In the equation, * marks a group on the surface.", "molecules": ["phosphine"], "series": [{"series": "dissociative adsorption, as the reaction changes (crystal: InN; face: (10-10); cover of the other sites: none; at two bonded surface atoms (bare In and bare N))", "what_changes": "the reaction", "here": "PH₃(g) → PH₂* + H*"}, {"series": "dissociative adsorption, as the crystal changes (reaction: PH₃(g) → PH₂* + H*; face: (10-10); cover of the other sites: none; site: two bonded surface atoms)", "what_changes": "the crystal", "here": "InN, at two bonded surface atoms (bare In and bare N)"}, {"series": "dissociative adsorption, as the face changes (reaction: PH₃(g) → PH₂* + H*; crystal: InN; cover of the other sites: none)", "what_changes": "the face", "here": "(10-10), at two bonded surface atoms (bare In and bare N)"}], "method": {"slab": "The slab has 6 atomic layers, and was built at the bulk's r²SCAN+rVV10 lattice constants. Its lowest two layers are held, as is the underside's ending of H. The top's reconstruction and cover were chosen, and weren't tested against others. For this record DFT relaxed all but the 48 held atoms of the slab's 112 (In₄₈N₄₈H₁₆), in a periodic cell of 14.15 by 11.41 Å at 90° (1.61 nm²) that is 25 Å high.", "dft": "Plane-wave PAW DFT in our DFT code, with a cutoff of 510 eV (around which the plane waves fade out), a 2×2 mesh of k-points shifted from Γ by 0.5 and 0.5 of a step, Gaussian smearing of 0.02 eV and a dipole correction. Each gas is one molecule in a box, at the same cutoff. Structures were converged on r²SCAN+rVV10's own forces, to 0.03 eV/Å unless a doubt says otherwise, by our optimiser, in which a learned potential only chooses the next point. Each energy is then a single point with a search for lower electronic states, magnetic ones included. The values in HSE06-D3(BJ), rev-vdW-DF2 and RPBE are such single points on r²SCAN+rVV10's structures, and not those methods' own minima or saddles. RPBE has no dispersion term, so can put a state that dispersion binds, as it does a large adsorbed molecule, far too high.", "search": "Paths were searched with the potential PET-MAD (PET-MAD-S 1.6, learned from r²SCAN without spin), with D3(BJ) added. From 2 choices of reacting atoms it relaxed 104 poses with the bonds half made, tried to climb from 16 of them to saddles, and drove the bonds from 10 other starts, and found 14 paths, repeats included. The choices were of these sorts: PH₂ goes to the In atom and H to the N atom; PH₂ goes to the N atom and H to the In atom. 4 of the lowest paths were then tried in DFT. The record gives one that runs downhill from the gas if there is one, and otherwise the lowest, preferring those without side reactions. Each saddle has a negative curvature in DFT, and was followed down on both sides. A lower path, or another reaction altogether, may exist. Any barrier between the gas and the path's start wasn't searched for in DFT.", "zero_point_terms": "They are harmonic, from the vibrations of 10 atoms at and around the reacting bonds, with all the others held. Each is for r²SCAN+rVV10's own states, and needn't suit a method whose value is between others.", "warnings": "The optimiser's points go through the program's interface for dynamics, which can warn of a trajectory's energy whenever the search jumps to an unrelated structure. A real change of electronic state at a given structure shows against its single point, and is then listed as a doubt."}, "known_errors": ["This sort of step missed our check against measurements. Against 3 measured activation energies of hydrides' and HCl's sticking on Si(001) and Ge(001), with zero-point terms added and the lowest of our mechanisms for each, r²SCAN+rVV10 was off by 0.33 eV on average (98% of their mean size), and too low in each. On the same structures the error was 0.26 eV (77%) in HSE06-D3(BJ), 0.21 eV (62%) in rev-vdW-DF2, 0.19 eV (57%) in RPBE. An apparent activation energy of sticking is only a rough measure of the saddle's energy from the gas.", "In 94 random steps of this kind, a second search with two to four times the tries found a path more than 0.1 eV lower, or one with no barrier, in 6, where barriers averaged 1.0 eV. Six slower ones hadn't ended, and neither search can find a mechanism that wasn't among its routes.", "On our structures, mostly of non-metals, VASP's single points repeated 133 of r²SCAN+rVV10's barriers to 0.008 eV on average (1% of their mean size), and 159 reaction energies to 0.012 eV (1%). A finer k-mesh moved such values by under 0.01 eV on average (under 1%), and by 0.17 eV at most.", "Energies are electronic ones, extrapolated to no smearing, with no zero-point, thermal or entropy terms and no spin–orbit coupling. They hold for this slab and coverage, and the slab's size wasn't varied for this case."], "reacting_bonds": {"site_and_mechanism": "PH₂ goes to the N atom and H to the In atom", "bonds_to_form": ["P113–N6", "H114–In2"], "bonds_to_break": ["P113–H114"]}, "outcome": "One saddle was found on the path.", "values": [{"quantity": "barrier", "definition": "The energy of the saddle less that of the path's start.", "eV": {"r²SCAN+rVV10": 0.7, "HSE06-D3(BJ)": 0.73, "rev-vdW-DF2": 0.77, "RPBE": 0.81}, "agreement": "The slab's 3 methods with dispersion span 0.07 eV, or 10% of r²SCAN+rVV10's value.", "zero_point_term_to_add_eV": {"r²SCAN+rVV10": -0.09}}, {"quantity": "saddle's energy from the gas", "definition": "The energy of the saddle less that of the reactants apart. It's negative where the saddle lies below the gas's level.", "eV": {"r²SCAN+rVV10": -0.51, "HSE06-D3(BJ)": -0.51, "rev-vdW-DF2": -0.4, "RPBE": 0.19}, "agreement": "The slab's 3 methods with dispersion agree on the sign, and span 0.11 eV, or 22% of r²SCAN+rVV10's value. RPBE, without dispersion, has the opposite sign to r²SCAN+rVV10.", "zero_point_term_to_add_eV": {"r²SCAN+rVV10": 0.02}}, {"quantity": "reverse barrier", "definition": "The energy of the saddle less that of the path's end.", "eV": {"r²SCAN+rVV10": 1.72, "HSE06-D3(BJ)": 1.88, "rev-vdW-DF2": 1.57, "RPBE": 1.6}, "agreement": "The slab's 3 methods with dispersion span 0.31 eV, or 18% of r²SCAN+rVV10's value.", "zero_point_term_to_add_eV": {"r²SCAN+rVV10": -0.03}}, {"quantity": "adsorption energy", "definition": "The energy of the path's start less that of the reactants apart. It's negative where the gas binds. In that state N6–P113 formed already, though none of the step's bonds has parted. Only places near the reacting sites were searched.", "eV": {"r²SCAN+rVV10": -1.21, "HSE06-D3(BJ)": -1.23, "rev-vdW-DF2": -1.17, "RPBE": -0.61}, "agreement": "The slab's 3 methods with dispersion agree on the sign, and span 0.06 eV, or 5% of r²SCAN+rVV10's value. RPBE, without dispersion, has the same sign as r²SCAN+rVV10.", "zero_point_term_to_add_eV": {"r²SCAN+rVV10": 0.12}}, {"quantity": "reaction energy", "definition": "The energy of the path's end less that of the reactants apart. It's negative where the step releases energy. The product is the minimum in which this path ends, and may not be the lowest.", "eV": {"r²SCAN+rVV10": -2.23, "HSE06-D3(BJ)": -2.38, "rev-vdW-DF2": -1.96, "RPBE": -1.41}, "agreement": "The slab's 3 methods with dispersion agree on the sign, and span 0.42 eV, or 19% of r²SCAN+rVV10's value. RPBE, without dispersion, has the same sign as r²SCAN+rVV10.", "zero_point_term_to_add_eV": {"r²SCAN+rVV10": 0.05}}, {"quantity": "reaction energy to the lowest product found", "definition": "The same equation's energy, to the lowest product of a separate search over sites and conformers, which a learned potential proposed and DFT relaxed. No path to that product was calculated. This case's series take this value. Its route or site, before it relaxed: PH₂ goes to the In atom and H to the N atom. In it In2 is bonded to N22, N23, N6 and P113; N6 is bonded to H114, In27, In26 and In2; P113 is bonded to H116, H115 and In2; H114 is bonded to N6.", "eV": {"r²SCAN+rVV10": -2.56, "HSE06-D3(BJ)": -2.74, "rev-vdW-DF2": -2.32, "RPBE": -1.96}, "agreement": "The slab's 3 methods with dispersion agree on the sign, and span 0.42 eV, or 16% of r²SCAN+rVV10's value. RPBE, without dispersion, has the same sign as r²SCAN+rVV10."}], "rate_constants": {"about": "log₁₀ of rates in s⁻¹ over one saddle at one site, by harmonic transition-state theory. Each takes its method's energies, and r²SCAN+rVV10's quantum vibrations of the atoms that the zero-point terms cover, with those under 50 cm⁻¹ raised to that. The spread is that of the methods with dispersion. It isn't the whole error, since tunnelling, other paths, anharmonic motion and the other atoms' entropy are left out. None is given where a barrier is too low for the theory, or from a molecule that the method binds by under 3kT. They haven't been checked against measurements, and aren't rates of growth or etching.", "tables": [{"of": "From the gas over the saddle. It's for a free site and an ideal gas at 1 Torr, and holds while adsorbed molecules mostly desorb again. None is given where they would mostly fill the site.", "rates": [{"celsius": 400, "log10_per_second": {"r²SCAN+rVV10": null, "HSE06-D3(BJ)": null, "rev-vdW-DF2": 4.4, "RPBE": 0.0}}, {"celsius": 550, "log10_per_second": {"r²SCAN+rVV10": 4.6, "HSE06-D3(BJ)": 4.6, "rev-vdW-DF2": 3.9, "RPBE": 0.3}, "spread_in_decades": 0.7}, {"celsius": 700, "log10_per_second": {"r²SCAN+rVV10": 4.2, "HSE06-D3(BJ)": 4.2, "rev-vdW-DF2": 3.7, "RPBE": 0.6}, "spread_in_decades": 0.5}]}, {"of": "From the path's start over the saddle. The molecule can desorb instead, so this doesn't rank gases by how readily they react.", "rates": [{"celsius": 400, "log10_per_second": {"r²SCAN+rVV10": 7.0, "HSE06-D3(BJ)": 6.9, "rev-vdW-DF2": 6.5, "RPBE": 6.3}, "spread_in_decades": 0.5}, {"celsius": 550, "log10_per_second": {"r²SCAN+rVV10": 7.9, "HSE06-D3(BJ)": 7.8, "rev-vdW-DF2": 7.5, "RPBE": 7.3}, "spread_in_decades": 0.4}, {"celsius": 700, "log10_per_second": {"r²SCAN+rVV10": 8.5, "HSE06-D3(BJ)": 8.4, "rev-vdW-DF2": 8.1, "RPBE": 8.0}, "spread_in_decades": 0.4}]}, {"of": "Backwards from the path's end over the saddle.", "rates": [{"celsius": 400, "log10_per_second": {"r²SCAN+rVV10": 0.1, "HSE06-D3(BJ)": -1.0, "rev-vdW-DF2": 1.3, "RPBE": 1.1}, "spread_in_decades": 2.3}, {"celsius": 550, "log10_per_second": {"r²SCAN+rVV10": 2.5, "HSE06-D3(BJ)": 1.5, "rev-vdW-DF2": 3.4, "RPBE": 3.2}, "spread_in_decades": 1.9}, {"celsius": 700, "log10_per_second": {"r²SCAN+rVV10": 4.1, "HSE06-D3(BJ)": 3.3, "rev-vdW-DF2": 4.9, "RPBE": 4.7}, "spread_in_decades": 1.6}]}]}, "states": {"about": "All of these are r²SCAN+rVV10's, unless a key names another method. An atom's number is its place in the cell, and a bonded neighbour is any atom within about 1.3 times the sum of the covalent radii, which at a saddle can be a mere contact. Energies count from the surface before the step, with any arriving gas far away. An imaginary wavenumber is from DFT's curvature along a direction that the optimiser's model gave, so its size is a lower limit. Stiff vibrations are the harmonic ones above 1300 cm⁻¹, of the atoms around the reacting bonds alone. A slab's gap and edges are those of the whole thin slab at its k-points, surface states and underside included, so they aren't the material's own. Those points omit Γ, so they can overstate even the slab's gap, and serve only to compare states. Where a molecule has no bound empty level, its LUMO is a state of its box. The dipole is the whole cell's, and is positive where its positive end is on top.", "in_order": [{"state": "the surface before the step", "is": "a minimum", "bonded_neighbours_Å": {"In2": "N6 2.04, N23 2.12, N22 2.12", "N6": "In2 2.04, In27 2.10, In26 2.11"}, "bader_charges_e": {"In2": 1.42, "N6": -1.45}, "gap_eV": {"r²SCAN+rVV10": 1.18, "HSE06-D3(BJ)": 1.8}, "band_edges_from_the_vacuum_eV": {"r²SCAN+rVV10": {"highest_filled": -5.43, "lowest_empty": -4.24}, "HSE06-D3(BJ)": {"highest_filled": -5.75, "lowest_empty": -3.95}}, "dipole_e_Å": 0.51}, {"state": "the arriving gas", "is": "a molecule of PH₃", "lengths_Å": {"P113–H114": 1.42}, "stiff_vibrations_per_cm": [2395, 2403, 2405], "bonded_neighbours_Å": {"P113": "H114 1.42, H115 1.42, H116 1.42", "H114": "P113 1.42"}, "bader_charges_e": {"P113": 1.52, "H114": -0.51}, "homo_lumo_gap_eV": {"r²SCAN+rVV10": 6.77, "HSE06-D3(BJ)": 6.92}}, {"state": "the adsorbed complex", "is": "a minimum off the path, the lowest that was found with the gas whole, which may lie at another site", "energy_eV": -0.94, "lengths_Å": {"P113–H114": 1.4, "P113–In2": 2.73, "P113–N14": 2.89}, "other_bonds_since_the_reactants": "In2–P113 formed"}, {"state": "the path's start", "is": "a minimum", "energy_eV": -1.21, "lengths_Å": {"P113–N6": 1.59, "H114–In2": 2.97, "P113–H114": 1.42}, "stiff_vibrations_per_cm": [2361, 2398, 2403], "bonded_neighbours_Å": {"In2": "N23 2.23, N22 2.23, N6 2.63", "N6": "P113 1.59, In26 2.22, In27 2.22, In2 2.63", "P113": "H116 1.41, H115 1.41, H114 1.42, N6 1.59", "H114": "P113 1.42"}, "bader_charges_e": {"In2": 0.82, "N6": -1.93, "P113": 2.94, "H114": -0.53, "sum over the atoms from the gas": 1.32}, "gap_eV": {"r²SCAN+rVV10": 0.69, "HSE06-D3(BJ)": 0.95}, "dipole_e_Å": 0.87, "other_bonds_since_the_reactants": "In2–N6 parted"}, {"state": "the saddle", "is": "a saddle", "energy_eV": -0.51, "lengths_Å": {"P113–N6": 1.65, "H114–In2": 2.17, "P113–H114": 1.68}, "angles_deg": {"H114–P113–N6": 88, "P113–H114–In2": 106}, "imaginary_wavenumber_per_cm": 678, "stiff_vibrations_per_cm": [2446, 2490], "bonded_neighbours_Å": {"In2": "N23 2.16, N22 2.16, N6 2.27, H114 2.17", "N6": "P113 1.65, In27 2.21, In26 2.21, In2 2.27", "P113": "H115 1.40, H116 1.40, H114 1.68, N6 1.65, In10 3.05", "H114": "P113 1.68, In2 2.17"}, "bader_charges_e": {"In2": 1.28, "N6": -1.84, "P113": 2.11, "H114": -0.35, "sum over the atoms from the gas": 0.8}, "gap_eV": {"r²SCAN+rVV10": 0.87, "HSE06-D3(BJ)": 1.27}, "dipole_e_Å": 0.76, "other_bonds_since_the_reactants": "In10–P113 formed"}, {"state": "the path's end", "is": "a minimum", "energy_eV": -2.23, "lengths_Å": {"P113–N6": 1.67, "H114–In2": 1.73, "P113–H114": 3.6}, "stiff_vibrations_per_cm": [1769, 2362, 2378], "bonded_neighbours_Å": {"In2": "H114 1.73, N23 2.17, N22 2.17, N6 2.28", "N6": "P113 1.67, In26 2.23, In27 2.23, In2 2.28", "P113": "H115 1.42, H116 1.42, N6 1.67, In10 2.74", "H114": "In2 1.73"}, "bader_charges_e": {"In2": 1.43, "N6": -1.83, "P113": 1.85, "H114": -0.35, "sum over the atoms from the gas": 0.47}, "gap_eV": {"r²SCAN+rVV10": 1.08, "HSE06-D3(BJ)": 1.73}, "dipole_e_Å": 0.62, "other_bonds_since_the_reactants": "In10–P113 formed"}]}, "structures": {"about": "Positions in Å of the reacting groups and the atoms that hold them, with the vacuum along +z. The slab is periodic in its plane, so two bonded atoms may be printed a cell apart. The minima and saddles are r²SCAN+rVV10's.", "the path's start": "In2 5.31 2.53 15.18; N6 5.31 5.15 14.90; In10 5.31 8.75 14.50; N22 3.59 2.16 13.80; N23 7.02 2.16 13.80; In26 3.46 5.67 13.78; In27 7.15 5.67 13.78; P113 5.31 5.60 16.42; H114 5.29 4.54 17.36; H115 4.22 6.40 16.84; H116 6.42 6.37 16.85", "the saddle": "In2 5.31 2.90 14.89; N6 5.31 5.16 14.66; In10 5.31 8.43 14.87; N22 3.60 2.11 13.84; N23 7.01 2.11 13.84; In26 3.40 5.73 13.70; In27 7.21 5.73 13.70; P113 5.31 5.69 16.22; H114 5.30 4.09 16.71; H115 4.15 5.93 16.97; H116 6.46 5.93 16.97", "the path's end": "In2 5.31 2.84 15.01; N6 5.31 5.12 14.82; In10 5.31 8.54 14.78; N22 3.62 2.15 13.83; N23 6.99 2.15 13.83; In26 3.44 5.68 13.73; In27 7.17 5.68 13.73; P113 5.31 6.15 16.13; H114 5.31 2.60 16.72; H115 4.23 5.80 16.99; H116 6.38 5.81 16.99"}, "run_times": ["relaxations with the learned potential PET-MAD and D3(BJ) (112 atoms): 45 s on 8 vCPUs (AMD EPYC).", "search for the step's paths with the learned potential PET-MAD and D3(BJ) (116 atoms): 1,947 s on 16 vCPUs (Intel Xeon).", "r²SCAN+rVV10 relaxation in our DFT code, with the learned potential PET-MAD choosing the steps, 7 runs (112 to 116 atoms): 50 to 296 s each on 16 vCPUs (AMD EPYC, Intel Xeon).", "r²SCAN+rVV10 single point in our DFT code, with a search for lower electronic states, 10 runs (112 to 116 atoms): 121 to 408 s each on 16 vCPUs (AMD EPYC, AMD EPYC 9755, Intel Xeon).", "r²SCAN+rVV10 relaxation of a molecule in our DFT code, with the learned potential PET-MAD choosing the steps, 2 runs (4 atoms): 12 to 22 s each on 8 vCPUs (AMD EPYC).", "r²SCAN+rVV10 single point of a molecule in our DFT code, with a search for lower electronic states (4 atoms): 16 s on 8 vCPUs (AMD EPYC).", "r²SCAN+rVV10 search for saddles and their ends in our DFT code, with the learned potential PET-MAD choosing the steps (116 atoms): 1,464 s on 16 vCPUs (AMD EPYC).", "search for the lowest product with the learned potential PET-MAD and D3(BJ) (116 atoms): 236 s on 16 vCPUs (Intel Xeon).", "rev-vdW-DF2 single point in our DFT code, with a search for lower electronic states, 2 runs (112 to 116 atoms): 107 to 136 s each on 16 vCPUs (AMD EPYC).", "RPBE single point in our DFT code, with a search for lower electronic states, 2 runs (112 to 116 atoms): 62 to 99 s each on 16 vCPUs (AMD EPYC).", "HSE06-D3(BJ) single point in our DFT code, with a search for lower electronic states (116 atoms): 32 s on one H100.", "ωB97M-V single point in our DFT code, with a search for lower electronic states (116 atoms): 74 s on one H100.", "rev-vdW-DF2 single point of a molecule in our DFT code, with a search for lower electronic states (4 atoms): 9 s on 8 vCPUs (AMD EPYC).", "RPBE single point of a molecule in our DFT code, with a search for lower electronic states (4 atoms): 6 s on 8 vCPUs (AMD EPYC).", "HSE06-D3(BJ) single point of a molecule in our DFT code, with a search for lower electronic states (4 atoms): 10 s on 8 vCPUs (AMD EPYC).", "HSE06-D3(BJ) single point in our DFT code, with a search for lower electronic states (112 atoms): 29 s on one H200.", "rev-vdW-DF2 single points on 3 structures in our DFT code, with a search for lower electronic states (116 atoms): 989 s on 16 vCPUs (Intel Xeon).", "RPBE single points on 3 structures in our DFT code, with a search for lower electronic states (116 atoms): 721 s on 16 vCPUs (Intel Xeon).", "HSE06-D3(BJ) single points on 3 structures in our DFT code, with a search for lower electronic states (116 atoms): 79 s on one H100.", "r²SCAN+rVV10 force constants by finite differences in our DFT code, 4 runs (112 to 116 atoms): 475 to 2,986 s each on 16 vCPUs (AMD EPYC, Intel Xeon).", "r²SCAN+rVV10 force constants by finite differences in our DFT code (4 atoms): 36 s on 8 vCPUs (AMD EPYC)."]}